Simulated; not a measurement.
{"formula": "YCoAl4", "space_group": "Pmma", "property": "relaxed structure and formation energy", "method": {"name": "r²SCAN", "program": "dft", "known_error": "On alloys and other crystals with few anions or none in our tests, it missed measured formation enthalpies by 0.05 eV per atom and volumes by 1.5% on average. Its competing phases and elements may have used one too. Put on one zero, their energies agreed within 0.13 meV per atom in nine of ten, but about one magnetic run in fifty ended in another state."}, "notes": ["A learned potential took the relaxation's first steps, and DFT finished it. No distortion of lower symmetry was looked for, except any that an order of spins or orbitals brings, so the crystal may be unstable against one.", "The hull is built from a list of measured and predicted phases of these elements, in the same method. Most of those were relaxed by a learned potential and then loosely by DFT, which in a few left the potential's cell as it was.", "In our tests the cohesive energies of 22 transition metals missed by 0.4 eV per atom on average, and a compound carries its elements' errors in proportion.", "The states at the Fermi level are averaged over about 0.1 eV.", "A label such as Al1 counts that element's sites, in the structure's order.", "The formation energy is relative to hcp Y (ferromagnetic in r²SCAN, unlike the real metal; the moments lower that metal by about 40 meV per Y atom), ferromagnetic fcc Co (lower in r²SCAN than its usual form) and fcc Al.", "r²SCAN puts the magnetic metals Cr, Fe and Co too low in energy beside many of their compounds, so one that has been made can seem unstable, most of all where that element is among its competing phases. In our tests, the formation energies of CoSb, Co₂P, Zr₂Co, HfCo₂, FeGe, FeSi and Cr₃Si lay about 0.1 to 0.2 eV per atom above measured ones, but those of Pt's alloys with Cr or Fe (CrPt₃, FePt, FePt₃ and Fe₃Pt) lay about as far below."], "caution": "Some of these results are doubtful; see the notes after them.", "values": {"formation_energy_eV_per_atom": -0.514, "energy_above_hull_meV_per_atom": 5, "cohesive_energy_eV_per_atom": 4.38, "band_gap_eV": 0.0, "states_at_fermi_level_per_eV_per_atom": 0.29, "unenhanced_sommerfeld_coefficient_mJ_per_K2_per_mol_of_atoms": 0.69, "density_g_per_cm3": 4.2, "volume_Å3_per_atom": 16.84, "magnetic_order": "none", "dimensions_of_bonding": 3, "is_polar": false, "nearest_neighbours_Å": {"Co–Al": 2.28, "Y–Co": 2.86}, "neighbours": {"Y": "1 Co at 2.86 Å and 12 Al at 3.03 to 3.20 Å", "Co": "8 Al (2 at 2.28, 2 at 2.52 and 4 at 2.54 Å) and 1 Y at 2.86 Å", "Al1": "2 Co at 2.28 Å (180° apart), 8 Al (4 at 2.76 and 4 at 2.89 Å) and 2 Y at 3.20 Å [cuboctahedron]", "Al2": "2 Co at 2.52 Å, 8 Al (2 at 2.70, 4 at 2.76 and 2 at 2.99 Å) and 2 Y at 3.03 Å [distorted cuboctahedron]", "Al3": "2 Co at 2.54 Å, 6 Al at 2.70 to 2.99 Å and 4 Y (2 at 3.18 and 2 at 3.19 Å)"}, "shortest_distances_of_other_pairs_Å": {"Y–Y": 3.97, "Co–Co": 3.97}, "lowest_mixture_of_other_formulas": [{"formula": "Y2Co3Al9", "space_group": "Cmcm", "share_of_atoms": 0.778, "formation_energy_eV_per_atom": -0.534, "structure_is_from": "the Materials Project"}, {"formula": "YAl3", "space_group": "P6_3/mmc", "share_of_atoms": 0.222, "formation_energy_eV_per_atom": -0.468, "structure_is_from": "the Materials Project"}], "energy_above_that_mixture_meV_per_atom": 5}, "structure": {"cell": {"a": 7.596, "b": 3.971, "c": 6.699}, "sites": [["Y", "2e", 0.25, 0, 0.3852], ["Co", "2e", 0.25, 0, 0.8118], ["Al", "2a", 0, 0, 0], ["Al", "2f", 0.25, 0.5, 0.043], ["Al", "4j", 0.0694, 0.5, 0.6957]], "relaxed_in": "r²SCAN", "before_relaxation": {"source": "a calculated one from the Alexandria database", "space_group": "Pmma", "cell": {"a": 7.642, "b": 3.986, "c": 6.741}, "sites": [["Y", "2e", 0.25, 0, 0.3846], ["Co", "2e", 0.25, 0, 0.8099], ["Al", "2a", 0, 0, 0], ["Al", "2f", 0.25, 0.5, 0.0442], ["Al", "4j", 0.0685, 0.5, 0.6943]]}}, "notes_on_the_results": {"notes": ["Learned potentials relaxed some other structures of this formula and put them higher, and DFT didn't calculate them, so one may still be lower. The nearest is in space group Cmcm, and is estimated to lie about 25 meV per atom higher.", "The relaxed crystal is itself among the listed phases, one built by analogy with a form of CeCoAl₄.", "No lower state came from starting with parallel or opposed spins.", "Its electrons could fill whole bands, but these overlap the next by at least 0.82 eV."]}, "run_times": {"relaxation_and_ground_state": ["The learned potential PET-OMat, first guess at the structure, which DFT may not use (12 atoms): 9 s on 4 vCPUs (AMD EPYC).", "r²SCAN single point, 7 runs (12 atoms): from 10 s (192 k-points, light settings) to 27 s (168 k-points, spin-polarised, light settings) on 4 vCPUs (AMD EPYC), summing to 2.0 min.", "r²SCAN single point, 5 runs: from 10 s (12 atoms, 450 k-points) to 18 s (24 atoms, 84 k-points, spin-polarised, light settings) on 16 vCPUs (AMD EPYC), summing to 72 s.", "r²SCAN relaxation (12 atoms, 200 k-points, 5 steps): 13 s on 16 vCPUs (AMD EPYC).", "r²SCAN single point with band energies (12 atoms, 224 k-points, bands at 210 k-points): 9 s on 16 vCPUs (AMD EPYC).", "Together these used 34 vCPU-minutes."]}}